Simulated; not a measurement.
{"material": "Pm-3m BaNbO₃(100) on Pm-3m RuAl(110)", "family": "joints between two conductors", "design": {"substrate": "RuAl", "film": "BaNbO3", "fit": 1}, "method": "One abrupt interface between two stoichiometric slabs in vacuum, at 0 K, with the film strained to the substrate. Indices are on the axes of each space group's standard setting. Each crystal was relaxed beforehand in r²SCAN+rVV10 in VASP. The learned potential PET-MAD ranked its faces and endings, and with D3 chose the arrangement, and but for magnetic metals and some other magnets set the film's thinning and inner displacements and each slab's far face, which DFT holds as they are. r²SCAN+rVV10 in our DFT code (PAW, 480 eV, dipole correction) relaxed up to 6 Å on each side of the interface, and the same atoms of each slab alone, for up to three pairs of endings. The values are those of the pair with the highest work of separation less the cost of its two cuts, which is the potential's less what the bare slabs gain in DFT.", "check_against_measurements": {"summary": "The works were compared with published values for 30 pairs. The 6 pairs of solid elements, whose values rest on estimated surface energies, were 0.27 J/m² off (root mean square), but the 24 of a metal on a carbide, nitride or boride, mostly measured as liquid drops and then raised by 28% (the median by which the solid metals' calculated surface energies exceed their liquids' measured surface tensions), were 1.3 J/m² too high on average, and their differences hardly beat predicting none (1.15 against 1.26 J/m²). The work functions of 41 faces, nearly all of elements, were 0.31 eV off, and 0.11 eV too low on average. Works between other compounds, and the distance, are unchecked. About a fifth of the library was added after this comparison: most of its magnets, ordered alloys and semimetals, every crystal of over 24 atoms, and those with Pr, Nd or a noble gas.", "properties": {"work of separation": {"bar": "missed, with an error in a change of 1.18 J/m², against a bar of 0.45 and 1.44 for predicting no change", "least_change_taken_as_resolved": "1.45 J/m²"}, "contact potential": {"bar": "missed, with an error in a change of 0.41 eV, against a bar of 0.30 and 0.82 for predicting no change", "least_change_taken_as_resolved": "0.45 eV"}}}, "warnings": ["BaNbO₃ is taken to have no magnetic order, and so has no spin here, whether or not r²SCAN would give it a moment.", "Nothing tests how far the two crystals would react in time, or whether this interface could be grown. Other faces, endings or oxygen contents can give very different values."], "substrate": {"formula": "RuAl", "space_group": "Pm-3m", "lattice_lengths_A": [2.979, 2.979, 2.979], "face": "(110)", "cells_in_the_ending": 1, "outer_planes_before_relaxing": "RuAl, RuAl at 2.1 Å", "on_the_relaxed_bare_face": "each element's outermost atom lies at a depth of 0.0 Å for Ru and 0.0 Å for Al", "bare_work_function_eV": 4.82}, "film": {"formula": "BaNbO3", "space_group": "Pm-3m", "lattice_lengths_A": [4.087, 4.087, 4.087], "face": "(100)", "cells_in_the_ending": 1, "outer_planes_before_relaxing": "NbO₂, BaO at 2.0 Å", "on_the_relaxed_bare_face": "each element's outermost atom lies at a depth of 0.0 Å for O, 0.1 Å for Nb and 2.0 Å for Ba", "note": "The lattice lengths are the unstrained crystal's, and the bare levels the strained film's.", "bare_work_function_eV": 2.44}, "fit": "3 cells of BaNbO₃(100) on 4 of RuAl(110), with [011] along [001], in 50.2 Å² and 93 atoms; the film is strained by +3.1% and −2.8% in the plane and +0.1% along its normal", "values": {"work_of_separation_J_per_m2": 2.34, "shortest_distance_across_A": 2.17, "contact_potential_eV": -2.38}, "standard_errors": {}, "definitions": {"work_of_separation_J_per_m2": "The energy to part the interface into two relaxed slabs, with the film still strained.", "shortest_distance_across_A": "The shortest distance between an atom of the substrate and one of the film.", "contact_potential_eV": "The film's work function less the substrate's, on the bare faces that join."}, "search": ["the learned potential PET-MAD, with D3's dispersion, relaxed 32 placings of 2 pairs of endings, and has a work of separation of 2.55 J/m² for this one", "RuAl ends, before relaxing and in one cell of its face, in RuAl, RuAl at 2.1 Å", "BaNbO₃ ends, before relaxing and in one cell of its face, in NbO₂, BaO at 2.0 Å"], "other_endings": ["in the same DFT with BaNbO₃ ending in BaO, NbO₂ at 2.0 Å, which ranks 0.75 J/m² behind: contact potential −2.62 eV and work of separation 1.56 J/m², with a bare work function of 2.21 eV for BaNbO₃ and Ba–Ru nearest across (its joined cell's furthest atom, of Ba, moved 0.28 Å)"], "bonding": "shortest distance across 2.17 Å (O–Ru, the film's atom first); contacts within 1.17 times their covalent radii and 0.7 Å of both atoms' shortest: O–Ru 8.0 per nm² at 2.17–2.18 Å, Nb–Al 6.0 per nm² at 2.60–2.81 Å, Nb–Ru 8.0 per nm² at 2.72–2.73 Å", "structure": {"cell_A": [[-5.957, 0.0, 0.0], [-2.979, -8.425, 0.0], [0.0, 0.0, 38.4]], "symbols": "Ru Al Ru Al Ru Al Ru Al Ru Al Ru Al Ru Al Ru Al Ru Al Ru Al Ru Al Ru Al Ru Al Ru Al Ru Al Ru Al Ru Al Ru Al Ru Al Ru Al Ru Al Ru Al Ru Al Ru Al Ba O Nb O O Ba O Nb O O Ba O Nb O O Ba O Nb O O Ba O Nb O O Ba O Nb O O Ba O Nb O O Ba O Nb O O Ba O Nb O O", "substrate_atoms": 48, "positions_from_the_learned_potential_A": [[-5.95, -2.11, 7.68], [-4.46, -4.22, 7.71], [-5.96, -4.22, 9.78], [-4.47, -2.11, 9.75], [-5.96, -2.11, 11.85], [-4.47, -4.21, 11.87], [-5.96, -4.23, 13.97], [-4.47, -2.11, 13.91], [-5.99, -2.11, 15.96], [-4.47, -4.23, 16.09], [-5.96, -4.12, 18.4], [-4.47, -2.11, 17.76], [-2.98, -2.11, 7.68], [-7.44, -4.22, 7.71], [-2.98, -4.22, 9.78], [-1.49, -2.11, 9.75], [-2.98, -2.11, 11.85], [-7.45, -4.21, 11.87], [-2.97, -4.23, 13.97], [-1.49, -2.11, 13.89], [-2.95, -2.11, 15.96], [-7.45, -4.23, 16.14], [-2.98, -4.12, 18.4], [-1.49, -2.11, 17.98], [-5.95, -6.32, 7.68], [-1.49, -0.0, 7.71], [-2.98, -0.0, 9.78], [-4.47, -6.32, 9.75], [-5.96, -6.32, 11.85], [-1.49, -0.0, 11.87], [-5.95, -8.41, 13.97], [-4.47, -6.32, 13.96], [-5.96, -6.32, 16.09], [-4.47, -8.4, 16.14], [-2.98, -0.09, 18.41], [-4.47, -6.28, 18.06], [-2.98, -6.32, 7.68], [-4.46, -0.0, 7.71], [-5.96, -0.0, 9.78], [-7.44, -6.32, 9.75], [-2.98, -6.32, 11.85], [-4.47, -0.0, 11.87], [-2.98, -8.41, 13.97], [-7.45, -6.32, 13.96], [-2.98, -6.32, 16.09], [-7.45, -8.4, 16.09], [-5.96, -0.09, 18.41], [-7.45, -6.36, 18.06], [-1.49, -2.11, 30.64], [-4.48, -2.12, 30.72], [-4.47, -2.11, 28.71], [-2.99, -0.71, 28.71], [-2.98, -3.52, 28.71], [-1.5, -2.11, 26.63], [-4.47, -2.11, 26.66], [-4.47, -2.11, 24.59], [-2.99, -0.72, 24.64], [-2.99, -3.5, 24.65], [-1.49, -2.11, 22.43], [-4.47, -2.11, 22.53], [-4.47, -2.11, 20.33], [-3.01, -0.67, 20.51], [-3.01, -3.55, 20.5], [-4.47, -4.92, 30.64], [-7.46, -4.92, 30.72], [-7.45, -4.92, 28.71], [-5.96, -3.52, 28.71], [-5.96, -6.33, 28.71], [-4.48, -4.92, 26.63], [-7.45, -4.92, 26.66], [-7.45, -4.91, 24.59], [-5.96, -3.5, 24.64], [-5.96, -6.32, 24.62], [-4.47, -4.88, 22.52], [-7.45, -4.8, 22.64], [-7.45, -4.98, 20.5], [-5.94, -3.55, 20.51], [-5.97, -6.32, 20.93], [-7.45, -7.73, 30.64], [-4.48, -7.73, 30.72], [-4.47, -7.73, 28.71], [-2.99, -6.32, 28.71], [-5.96, -0.71, 28.71], [-7.45, -7.73, 26.63], [-4.47, -7.73, 26.66], [-4.47, -7.74, 24.59], [-2.98, -6.32, 24.62], [-5.96, -0.72, 24.64], [-7.45, -7.77, 22.52], [-4.48, -7.84, 22.64], [-4.47, -7.66, 20.5], [-2.99, -6.32, 20.92], [-5.94, -0.67, 20.51]], "relaxed_positions_A": [[-5.95, -2.11, 7.68], [-4.46, -4.22, 7.71], [-5.96, -4.22, 9.78], [-4.47, -2.11, 9.75], [-5.96, -2.11, 11.85], [-4.47, -4.21, 11.87], [-5.96, -4.23, 13.98], [-4.47, -2.11, 13.91], [-6.0, -2.11, 15.96], [-4.47, -4.23, 16.08], [-5.96, -4.11, 18.43], [-4.47, -2.11, 17.76], [-2.98, -2.11, 7.68], [-7.44, -4.22, 7.71], [-2.98, -4.22, 9.78], [-1.49, -2.11, 9.75], [-2.98, -2.11, 11.85], [-7.45, -4.21, 11.87], [-2.97, -4.23, 13.98], [-1.49, -2.11, 13.88], [-2.93, -2.11, 15.96], [-7.45, -4.25, 16.15], [-2.99, -4.11, 18.43], [-1.49, -2.11, 17.99], [-5.95, -6.32, 7.68], [-1.49, -0.0, 7.71], [-2.98, -0.0, 9.78], [-4.47, -6.32, 9.75], [-5.96, -6.32, 11.85], [-1.49, -0.0, 11.87], [-5.95, -8.41, 13.98], [-4.47, -6.32, 13.97], [-5.96, -6.32, 16.11], [-4.47, -8.4, 16.15], [-2.98, -0.11, 18.42], [-4.47, -6.26, 18.08], [-2.98, -6.32, 7.68], [-4.46, -0.0, 7.71], [-5.96, -0.0, 9.78], [-7.44, -6.32, 9.75], [-2.98, -6.32, 11.85], [-4.47, -0.0, 11.87], [-2.98, -8.41, 13.98], [-7.45, -6.32, 13.97], [-2.98, -6.32, 16.11], [-7.45, -8.41, 16.08], [-5.94, -0.11, 18.43], [-7.45, -6.38, 18.07], [-1.49, -2.11, 30.64], [-4.48, -2.11, 30.73], [-4.47, -2.11, 28.72], [-2.98, -0.71, 28.72], [-2.98, -3.52, 28.72], [-1.49, -2.11, 26.63], [-4.47, -2.11, 26.67], [-4.47, -2.11, 24.61], [-2.98, -0.72, 24.65], [-2.98, -3.5, 24.66], [-1.49, -2.11, 22.43], [-4.47, -2.11, 22.55], [-4.47, -2.11, 20.36], [-3.02, -0.67, 20.53], [-3.02, -3.56, 20.53], [-4.46, -4.92, 30.64], [-7.46, -4.92, 30.73], [-7.45, -4.92, 28.72], [-5.96, -3.51, 28.72], [-5.96, -6.32, 28.72], [-4.47, -4.92, 26.63], [-7.45, -4.92, 26.67], [-7.45, -4.91, 24.61], [-5.96, -3.5, 24.65], [-5.96, -6.32, 24.63], [-4.47, -4.88, 22.55], [-7.45, -4.81, 22.63], [-7.45, -5.0, 20.52], [-5.92, -3.55, 20.53], [-5.96, -6.32, 20.94], [-7.44, -7.72, 30.64], [-4.48, -7.73, 30.73], [-4.47, -7.73, 28.72], [-2.98, -6.32, 28.72], [-5.96, -0.71, 28.72], [-7.45, -7.73, 26.63], [-4.47, -7.73, 26.67], [-4.47, -7.74, 24.61], [-2.98, -6.32, 24.63], [-5.96, -0.72, 24.66], [-7.45, -7.77, 22.55], [-4.47, -7.84, 22.63], [-4.47, -7.64, 20.52], [-2.98, -6.32, 20.95], [-5.92, -0.66, 20.53]], "largest_force_eV_per_A": 0.018}, "run_times": ["structure search with the learned potential PET-MAD and D3 (93 atoms): 200 s on 16 vCPUs (AMD EPYC).", "r²SCAN+rVV10 relaxation of a slab in our DFT code, 3 runs (45 to 93 atoms): 147 to 888 s each on 16 vCPUs (Intel Xeon).", "r²SCAN+rVV10 single point of a slab in our DFT code, 3 runs (45 to 93 atoms): 157 to 1,362 s each on 16 vCPUs (Intel Xeon).", "r²SCAN+rVV10 relaxation of a slab in our DFT code, 2 runs (48 to 93 atoms): 73 to 178 s each on 16 vCPUs (Intel Xeon).", "r²SCAN+rVV10 single point of a slab in our DFT code, 2 runs (48 to 93 atoms): 93 to 357 s each on 16 vCPUs (Intel Xeon)."]}